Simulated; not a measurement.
{"formula": "KNaSmTaO5", "space_group": "P4/nmm", "property": "point defect", "of": {"defect": "interstitial H"}, "method": {"name": "r²SCAN supercell at one k-point, searched from several starting structures in PBEsol, corrected for its size, and set against HSE06's band edges", "program": "VASP 6.6.1, with our DFT code for the band edges and the permittivity, and pydefect 0.10.1 for the correction", "known_error": "Hydrogen's levels were 0.07 eV from measured ones on average in eight semiconductors, though in wide gaps it came out deep where a shallow state is also seen; formation energies were 0.5 eV off for Schottky and Frenkel pairs, nearly all in halides, and a like calculation of neutral oxygen vacancies was 0.8 eV off."}, "notes": ["Charges from +1 to −1 were calculated, in a supercell of 72 atoms whose images lie 11.4 Å apart. There, at one mean-value k-point, away from Γ, VASP relaxed twelve defect structures with PBEsol, and then, with r²SCAN, the best at each charge that the defect held. A relaxation stops, often at its first step in the second functional, once it is predicted to gain under 4 meV more in the first or 8 meV in the second, and that gain is counted. One that runs out of steps may have up to 50 meV left. The size correction (after Kumagai and Oba) uses a static permittivity of 12.2 to 12.8 by axis.", "Only its likeliest places were calculated, so a lower one may have been missed. Only the nearest neighbours are listed, so longer bonds may be left out. In such a compound of Ta, HSE06's gap may be too wide as well as too narrow, and the levels' depths err with it. The edges' error also passes into the formation energies of charged states, and of those with a shallow or localised carrier.", "The remaining notes are on the crystal's structure and ground state.", "Sm is calculated as trivalent, with its 4f electrons held in the core, so their moment and levels are left out. Its PAW file is pslibrary's, regenerated with an added f projector that was set by agreement with VASP.", "Sm's empty 4f level may really lie below the conduction band, and narrow the gap.", "The gap in r²SCAN is usually too narrow, unless a real 4f level lies inside it.", "The ground state's values with spin–orbit coupling are our DFT code's without it, plus the changes that VASP finds in r²SCAN, since our DFT code can't add it with our PAW files that hold 4f electrons in the core."], "caution": "Some of these results are doubtful; see the notes after them.", "values": {"host_band_gap_eV": 5.08, "stable_charges": [1, -1], "transition_levels": [{"charges": "+1/-1", "above_valence_band_eV": 3.22, "below_conduction_band_eV": 1.85}], "formation_energy_with_fermi_level_at_valence_band_top_eV": {"+1": -1.69, "-1": 4.75}, "formation_energy_with_fermi_level_in_mid_gap_eV": 0.84, "growth_for_these_energies": {"favours_the_defect": "most", "chemical_potentials_from_elements_at_0_K_eV": {"H": -0.71}, "in_equilibrium_with": ["H₂ gas at 1000 K and 1 bar"]}}, "structure": {"origin_choice": 2, "cell": {"a": 5.691, "c": 8.226}, "sites": [["K", "2a", 0.75, 0.25, 0], ["Na", "2c", 0.25, 0.25, 0.2411], ["Sm", "2b", 0.75, 0.25, 0.5], ["Ta", "2c", 0.25, 0.25, 0.7407], ["O", "2c", 0.25, 0.25, 0.9649], ["O", "8j", 0.0187, 0.0187, 0.6693]], "relaxed_in": "r²SCAN", "starting_structure": "a calculated one from the Materials Project"}, "ground_state": {"method": "r²SCAN", "program": "our DFT code", "energy_above_hull_meV_per_atom": 0, "magnetic_order_without_4f_moments": "none"}, "notes_on_the_results": {"notes": ["Aligned by the mean electrostatic potential, HSE06's valence-band top lies 0.71 eV below r²SCAN's, and its conduction-band bottom 0.31 eV above r²SCAN's, whose gap is 4.05 eV with the supercell's settings. These values leave out spin–orbit coupling, which hardly changes the ground state's gap. The 4f electrons of Sm are held in the core, so any band edge, level or trapping that they would bring is left out. Unless it is said below, a deep level stays put while those edges move, so its depth changes by that edge's shift.", "The level (+1/−1) takes more than one electron at once (negative U), and there the charge 0 lies 1.19 eV higher with its electron self-trapped (and its self-interaction taken out).", "At a charge of +1, it has 1 O at 0.99 Å. At a charge of −1, it has 1 Ta at 1.95 Å and 1 Na at 2.10 Å.", "These further numbers aren't settled. The distortion that traps the electron costs 1.25 eV, so that its light would peak at 3.16 eV.", "With the Fermi level at the valence-band top, the formation energy is 2.72 eV at a charge of 0. By these runs that charge is never stable.", "H₂ is taken as no richer than at 1000 K and 1 bar, and all else is at 0 K. Steam and hydrogen's other gaseous compounds are counted only as solids at 0 K, so in a crystal that hydrogen reduces easily the true formation energy is higher. With the Fermi level less than 1.69 eV above the valence-band top, or less than 0.32 eV below the conduction-band bottom, its energy is below zero, so it would form until it had pushed the Fermi level back."]}, "run_times": {"this_property": ["Our DFT code, r²SCAN single point (18 atoms, 36 k-points): 11 s on 4 vCPUs (Intel Xeon).", "Our DFT code, HSE06 single point (18 atoms, 32 k-points): 41 s on 16 vCPUs (Intel Xeon).", "Our DFT code, r²SCAN single point with band energies (18 atoms, 64 k-points, bands at 4 k-points): 17 s on 4 vCPUs (Intel Xeon).", "Our DFT code, r²SCAN DFPT Γ-point phonons, permittivity and Born charges with their ground state (18 atoms, 36 k-points): 3.5 min on 16 vCPUs (AMD EPYC).", "pydefect, finite-size charge corrections, 18 runs: 2 to 3 s each on 4 vCPUs (Intel Xeon), summing to 44 s.", "Its runs, timed or not, include those on the perfect crystal, and any on an element, but not those behind its hull of competing phases."]}}